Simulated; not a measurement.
{"formula": "NaInBr3", "space_group": "R3", "property": "spin–orbit splittings at the band edges", "method": {"name": "r²SCAN with spin–orbit coupling", "program": "dft", "known_error": "In our tests on 11 semiconductors with no atom heavier than tellurium, r²SCAN's split-off energies were typically 5% under the measured ones (in Carrier and Wei, arXiv:cond-mat/0403409), while its gaps are usually too narrow, and its spin splittings have had only one test against measurement (Sakano et al., arXiv:1205.3005)."}, "notes": ["The bands, and so the gap, were made self-consistent with spin–orbit coupling, with no atom moved.", "Coordinates of k are in the reciprocal axes of the conventional cell.", "The remaining notes are on the crystal's structure and ground state.", "The gap of a halide in r²SCAN+rVV10 is typically 25 to 35% too narrow, by our tests."], "values": {"r²SCAN_gap_without_the_coupling_eV": 2.01, "r²SCAN_gap_with_the_coupling_eV": 2.0, "valence_top_at": "near k = (0.36, −0.33, 1.28)", "conduction_bottom_at": "zone-boundary point k = (0.5, 0, 0.5)", "valence_spin_splitting_meV": 8, "conduction_spin_splitting_meV": 0, "conduction_spin_splitting_coefficient_α_eV_Å": 0.07}, "structure": {"cell": {"a": 7.314, "c": 20.211}, "sites": [["Na", "3a", 0, 0, 0], ["Na", "3a", 0, 0, 0.4821], ["In", "3a", 0, 0, 0.1885], ["In", "3a", 0, 0, 0.6721], ["Br", "9b", 0.0032, 0.3086, 0.7447], ["Br", "9b", 0.035, 0.7271, 0.5887]], "relaxed_in": "r²SCAN+rVV10", "starting_structure": "a calculated one from the Alexandria database"}, "ground_state": {"method": "r²SCAN+rVV10", "program": "dft", "energy_above_hull_meV_per_atom": 40, "magnetic_order": "none"}, "notes_on_the_results": {"notes": ["Without the coupling, neither edge is a threefold level that lies clear of the other bands, so no split-off energy is given.", "Spins at the valence edge: the band's two branches lie 7.8 meV apart. The edge lies 0.176 Å⁻¹ from the zone-boundary point k = (0, 0.5, 1), where time reversal makes them meet, and 14 meV higher than the band there. That is more than the splitting, so the edge has been moved by something else, and no linear coefficient describes it. Close to that point the band's branches part by 2αk, with α of 0.08 eV Å roughly along [1 3 1], under 0.05 roughly along [1 0 0], and next to nothing at right angles to both, which doesn't count as the edge's.", "Spins at the conduction edge: the band's two branches lie within 1 meV of each other. Near the zone-boundary point k = (0.5, 0, 0.5) they part by 2αk, with a linear coefficient α of 0.07 eV Å roughly along [3 1 0] and under 0.05 across it. The spins mix Rashba's pattern with Dresselhaus's. Their component along any one axis makes up at most 81% of their squared length, with each direction of k weighted by its splitting squared. The points that are equivalent to it, or nearly, have other axes, and over them all the share is 40%. Rashba's pattern makes up 44% of the spins' squared length, with the same weights.", "The remaining notes are on the crystal's structure and ground state.", "Another structure of this formula, one built by analogy with a form of KInBr₃, in space group P-3, lies 18 meV per atom below the crystal."]}, "run_times": {"this_property": ["r²SCAN single point, 2 runs (10 atoms): 14 s (50 k-points) and 26 s (5×5×5 k-mesh) on 4 vCPUs (Intel Xeon).", "r²SCAN single point with band energies, 2 runs (10 atoms, 50 k-points): 27 s (bands at 38 k-points) and 32 s (bands at 31 k-points) on 4 vCPUs (Intel Xeon).", "r²SCAN+SOC single point with band energies (10 atoms, 50 k-points, with a search for the band edges over many further k-points): 33 s on 16 vCPUs (Intel Xeon).", "Together these used 15 vCPU-minutes."]}}